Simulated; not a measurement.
{"property": "core-level binding energies and their shifts (XPS)", "surface": "bare C54-TiSi₂(001)", "species": "TiCp(NMe2)3 ((cyclopentadienyl)tris(dimethylamido)titanium), after a reaction on the surface. It is split into C6H18N3Ti (bonded to the surface's Si and Ti) and C5H5 (bonded to the surface's Ti). Within the adsorbate 5 Ti–C bonds opened and 1 Ti–H bond formed. Within the slab 2 Si–Si bonds opened and 1 Si–Si bond formed.", "structure_from": "r²SCAN+rVV10 in our DFT code relaxed it, after a search with a learned potential. That search was for the whole adsorbate and met this product on the way, so other products may lie lower, and the barrier to it wasn't calculated. In that functional it lies at -2.53 eV from the clean slab and the free adsorbate.", "series": ["Core levels of the products of the adsorption of compounds of Ti on bare C54-TiSi₂(001), changing the ligands", "Core levels of the products of the adsorption of the compounds MCp(NMe2)3 on bare C54-TiSi₂(001), changing the central atom M"], "slab": "The slab was cut from the bulk crystal, with 4 atomic layers. The lowest 2 are held at the bulk's places. Here its cell has 33 Ti, 64 Si, 11 C, 23 H and 3 N in all, on 1.57 nm², which makes 0.64 of the added species per nm². This four-layer slab takes a slight (2×1) distortion, which is calculated and not a measured one. The clean face is metastable, as a rearranged form of a slab of 96 atoms lies about 1.1 eV lower in r²SCAN+rVV10.", "definition": "A binding energy is the energy that takes one electron out of that atom's core shell, with the other electrons relaxed and the nuclei held, as in the main line of an X-ray photoelectron spectrum (XPS). It counts from the Fermi level. For a shift from a gas, the clean face's work function is added. A shift is this line less the other, so that a positive one is a higher binding energy. Its initial-state part is the change in the depth of the shell's Kohn–Sham level without a hole, and its final-state part is the rest, which is negative where the hole is better screened. Satellites, multiplets and vibrations are left out.", "method": "Plane-wave PAW DFT in VASP 6.6.1, in r²SCAN, RPBE and PBEsol, all on that one structure, with a cutoff of 450 eV, real-space projectors, Gaussian smearing of 0.15 eV, a Γ-centred 3×3 mesh, and the Coulomb kernel cut off across the vacuum. The PAW files are Ti_sv, Si_GW, C, H and N_GW. Each energy is the difference of two self-consistent total energies, with and without the hole (ΔSCF). The hole is spherical and has no spin, and the rest of the core is frozen. The runs have no spin. The electron goes to the Fermi level. Our own classical correction, for a charge and its mirror image with the calculated dipole, takes out the repulsion of the hole's periodic images. Charges are Bader's, from critic2, and count the hole's own. They're only a rough guide to a shift, since a hole makes its atom's basin swell, and the border between two atoms of one element moves easily. So a species' gain of Bader electrons overstates what the hole draws from the slab, most of all where its atom is bonded to the surface. A bond here is a distance within about 0.4 Å of the sum of two covalent radii.", "scale": "The calculation gives only differences, so each functional is made to match one measured line of each element, which no shift depends on: Ti 2p3/2 at 453.8 eV from the Fermi level in titanium (as given by the X-Ray Data Booklet); N 1s at 405.52 eV in NH3 gas (as given by Jana and Herbert, 2023); C 1s at 290.84 eV in CH4 gas (as given by Wang and Chong, 2025); Si 2p3/2 at 107.1 eV in SiH4 gas (our estimate from the 107.3 eV that Ozaki et al., 2016 give for Si 2p, which we take for the doublet's centre).", "known_errors": "Our lab check was on faces of metals, clean and with atoms or small molecules. r²SCAN missed 19 measured shifts of the substrate's own top atoms by 0.07 eV on average, or 20% of their mean size (RPBE by 0.06 eV and PBEsol by 0.06 eV), and by 0.1 at most, and had the right sign in 15 of the 15 of 0.2 eV or more. It missed 34 binding energies by 0.20 eV on average, or 0.05% (RPBE by 0.26 eV and PBEsol by 0.27 eV), and by 0.7 at most. In a change of those from one species or surface to another it missed by 0.29 eV, or 23% of the changes' mean size. That met our own marks. It had no case like this one, with such a species on this sort of substrate, so these values' errors may be larger. A transition metal's own line in a compound is less sure: r²SCAN missed 6 measured shifts of Ti, Cr, Fe and Co between gases by 0.45 eV on average, or 18% (HSE06 by 0.30 eV). The scale of Ti is set in a metallic crystal, and carries over to other materials less well. On such scales r²SCAN's binding energies of gases were off from measurements by -0.1 to +0.1 eV for Sn, -1.2 to -0.3 eV for Ti, -1.1 to -0.3 eV for Cr, +0.3 to +0.4 eV for Fe and +0.2 to +0.9 eV for Co (at most 0.3%), and no other element was tested. A distance between such a line and another element's has that error too, and shifts between like compounds should be surer. On the molecules by which we chose the PAW files, r²SCAN's shifts differed on average from those of all-electron PySCF, whose whole core relaxes, by 0.09 eV for Ti (3%; 3 molecules; 0.10 eV in the final-state part alone), 0.04 eV for N (1%; 8 molecules; 0.02 eV in the final-state part alone), 0.05 eV for C (1%; 10 molecules; 0.03 eV in the final-state part alone) and 0.18 eV for Si (7%; 6 molecules; 0.11 eV in the final-state part alone). In tests on Al, Cu or Ru, a line moved by 0.02 eV on average and 0.07 at most with the holes twice as far apart, at the same coverage (6 holes, in PBEsol); by 0.01 eV on average and 0.02 at most with a finer k-mesh (6 holes, in PBEsol); by 0.04 eV on average and 0.14 at most with a cutoff of 600 eV and exact projectors (6 holes, in r²SCAN). At the top of a tall species the holes' distance moved one by 0.11 eV. No thicker slab of a metal was tested. No shift of a surface species from a free molecule was checked against measurements, and such a one also has the error of the face's vacuum level. The lines are for this coverage, and include the field of the species in the other cells. In three PBEsol tests outside metals, a quarter of the coverage moved a line by 0.14 to 0.37 eV, or 14 to 27% of the species' change to the vacuum level. A line also depends on its structure: bonds 0.02 Å shorter moved one molecule's Hf 4f by 0.22 eV.", "substrate": {"about": "Its own lines are of a hole in a supercell of 108 atoms of the bulk crystal, at the slab's calculated lattice. The scales' crystals have lattices of their own, so even a pure metal's line can differ a little from the one that sets its scale.", "binding_energy_eV": {"Ti 2p3/2": {"r²SCAN": 453.35, "RPBE": 453.39, "PBEsol": 453.36}, "Si 2p3/2": {"r²SCAN": 98.97, "RPBE": 99.08, "PBEsol": 99.16}}, "clean_face's_work_function_eV": {"r²SCAN": 3.76, "RPBE": 3.66, "PBEsol": 3.84}, "work_function_with_the_species_in_r²SCAN_eV": 3.19}, "lines": [{"line": "Ti 2p3/2", "atom": "Ti1", "which_is": "Ti in C6H18N3Ti, bonded to 3 N and H, and to 2 Si of the surface", "atoms_like_it_with_itself": 1, "bond_lengths_ang": {"N": [1.98, 2.12, 2.19], "H": [2.2], "surface Si": [2.52, 2.72]}, "height_over_the_clean_face's_outermost_heavy_atom_ang": 2.2, "doubt": "So cases with and without spin compare poorly.", "binding_energy_eV": {"RPBE": 454.46, "PBEsol": 454.42}, "shifts": [{"from": "the substrate's own line", "eV": {"RPBE": 1.06, "PBEsol": 1.06}, "initial-state_part_in_r²SCAN_eV": 1.57, "final-state_part_in_r²SCAN_eV": -0.42}, {"from": "free TiCp(NMe2)3's Ti bonded to 3 N and 5 C", "eV": {"RPBE": -2.42, "PBEsol": -2.22}, "initial-state_part_in_r²SCAN_eV": 0.49, "final-state_part_in_r²SCAN_eV": -2.95}], "in_r²SCAN": {"bader_charge_without_and_with_the_hole_e": [1.67, 1.28], "species'_gain_of_bader_electrons_with_the_hole": 1.22, "correction_for_the_hole's_images_already_included_eV": 0.0}}, {"line": "N 1s", "atom": "N2", "which_is": "N in C6H18N3Ti, bonded to 2 C and Ti, and to Ti of the surface", "atoms_like_it_with_itself": 2, "bond_lengths_ang": {"C": [1.47, 1.48], "Ti": [2.19], "surface Ti": [2.19]}, "height_over_the_clean_face's_outermost_heavy_atom_ang": 2.3, "binding_energy_eV": {"r²SCAN": 398.35, "RPBE": 398.34, "PBEsol": 398.5}, "shifts": [{"from": "free TiCp(NMe2)3's N bonded to 2 C and Ti", "eV": {"r²SCAN": -0.66, "RPBE": -0.73, "PBEsol": -0.64}, "initial-state_part_in_r²SCAN_eV": 1.18, "final-state_part_in_r²SCAN_eV": -1.84}], "in_r²SCAN": {"bader_charge_without_and_with_the_hole_e": [-1.28, -1.21], "species'_gain_of_bader_electrons_with_the_hole": 0.63, "range_of_the_like_atoms'_initial-state_shifts_from_this_one_eV": [0.0, 0.18], "correction_for_the_hole's_images_already_included_eV": -0.01}}, {"line": "C 1s", "atom": "C3", "which_is": "C in C5H5, bonded to H and 2 C, and to Ti of the surface", "atoms_like_it_with_itself": 5, "bond_lengths_ang": {"H": [1.08], "C": [1.41, 1.42], "surface Ti": [2.42]}, "height_over_the_clean_face's_outermost_heavy_atom_ang": 2.5, "binding_energy_eV": {"r²SCAN": 284.45, "RPBE": 284.43, "PBEsol": 284.52}, "shifts": [{"from": "free TiCp(NMe2)3's C bonded to H, 2 C and Ti", "eV": {"r²SCAN": -1.52, "RPBE": -1.53, "PBEsol": -1.42}, "initial-state_part_in_r²SCAN_eV": 0.67, "final-state_part_in_r²SCAN_eV": -2.19}], "in_r²SCAN": {"bader_charge_without_and_with_the_hole_e": [-0.21, -1.28], "species'_gain_of_bader_electrons_with_the_hole": 0.68, "range_of_the_like_atoms'_initial-state_shifts_from_this_one_eV": [-0.14, 0.14], "correction_for_the_hole's_images_already_included_eV": 0.0}}, {"line": "N 1s", "atom": "N4", "which_is": "N in C6H18N3Ti, bonded to 2 C and Ti", "atoms_like_it_with_itself": 1, "bond_lengths_ang": {"C": [1.45, 1.45], "Ti": [1.98]}, "height_over_the_clean_face's_outermost_heavy_atom_ang": 4.1, "doubt": "The hole draws much of an electron from the slab, although it lies over 4 Å above the surface. That state may be weak in a spectrum, whose main line would then lie higher.", "binding_energy_eV": {"r²SCAN": 397.88, "RPBE": 397.86, "PBEsol": 398.04}, "shifts": [{"from": "free TiCp(NMe2)3's N bonded to 2 C and Ti", "eV": {"r²SCAN": -1.13, "RPBE": -1.21, "PBEsol": -1.1}, "initial-state_part_in_r²SCAN_eV": 0.66, "final-state_part_in_r²SCAN_eV": -1.79}], "in_r²SCAN": {"bader_charge_without_and_with_the_hole_e": [-1.23, -1.18], "species'_gain_of_bader_electrons_with_the_hole": 0.79, "correction_for_the_hole's_images_already_included_eV": -0.06}}, {"line": "C 1s", "atom": "C5", "which_is": "C in C6H18N3Ti, bonded to 3 H and N", "atoms_like_it_with_itself": 5, "bond_lengths_ang": {"H": [1.08, 1.1, 1.1], "N": [1.45]}, "height_over_the_clean_face's_outermost_heavy_atom_ang": 5.1, "doubt": "With a hole in every cell the work function is under 2 eV, so the species probably draws too many electrons. In one such test, putting the holes twice as far apart cut those by 30%, and the line by 0.11 eV. The hole draws much of an electron from the slab, although it lies over 4 Å above the surface. That state may be weak in a spectrum, whose main line would then lie higher.", "binding_energy_eV": {"r²SCAN": 286.02, "RPBE": 285.97, "PBEsol": 285.97}, "shifts": [{"from": "free TiCp(NMe2)3's C bonded to 3 H and N", "eV": {"r²SCAN": -0.91, "RPBE": -0.98, "PBEsol": -0.87}, "initial-state_part_in_r²SCAN_eV": 0.67, "final-state_part_in_r²SCAN_eV": -1.58}], "in_r²SCAN": {"bader_charge_without_and_with_the_hole_e": [0.36, -0.75], "species'_gain_of_bader_electrons_with_the_hole": 0.74, "range_of_the_like_atoms'_initial-state_shifts_from_this_one_eV": [-0.1, 0.14], "correction_for_the_hole's_images_already_included_eV": -0.12}}, {"line": "C 1s", "atom": "C6", "which_is": "C in C6H18N3Ti, bonded to 3 H and N", "atoms_like_it_with_itself": 1, "bond_lengths_ang": {"H": [1.09, 1.1, 1.12], "N": [1.45]}, "height_over_the_clean_face's_outermost_heavy_atom_ang": 2.9, "binding_energy_eV": {"r²SCAN": 286.05, "RPBE": 285.97, "PBEsol": 285.93}, "shifts": [{"from": "free TiCp(NMe2)3's C bonded to 3 H and N", "eV": {"r²SCAN": -0.88, "RPBE": -0.99, "PBEsol": -0.91}, "initial-state_part_in_r²SCAN_eV": 1.39, "final-state_part_in_r²SCAN_eV": -2.27}], "in_r²SCAN": {"bader_charge_without_and_with_the_hole_e": [0.29, -0.81], "species'_gain_of_bader_electrons_with_the_hole": 0.67, "correction_for_the_hole's_images_already_included_eV": -0.01}}, {"line": "Ti 2p3/2", "atom": "Ti7", "which_is": "surface Ti bonded to 7 Si, and to 5 C of the species", "atoms_like_it_with_itself": 1, "bond_lengths_ang": {"Si": "2.67 to 2.99", "species C": [2.34, 2.38, 2.42, 2.44]}, "height_over_the_clean_face's_outermost_heavy_atom_ang": 0.4, "binding_energy_eV": {"r²SCAN": 454.24, "RPBE": 454.24, "PBEsol": 454.22}, "shifts": [{"from": "the substrate's own line", "eV": {"r²SCAN": 0.88, "RPBE": 0.84, "PBEsol": 0.86}, "initial-state_part_in_r²SCAN_eV": 1.23, "final-state_part_in_r²SCAN_eV": -0.35}], "in_r²SCAN": {"bader_charge_without_and_with_the_hole_e": [1.38, 0.98], "correction_for_the_hole's_images_already_included_eV": 0.0}}, {"line": "Si 2p3/2", "atom": "Si8", "which_is": "surface Si bonded to 2 Si and 4 Ti, and to Ti of the species", "atoms_like_it_with_itself": 1, "bond_lengths_ang": {"Si": [2.44, 2.56], "Ti": [2.57, 2.64, 2.77, 2.79], "species Ti": [2.72]}, "height_over_the_clean_face's_outermost_heavy_atom_ang": -0.1, "binding_energy_eV": {"r²SCAN": 98.81, "RPBE": 98.94, "PBEsol": 99.05}, "shifts": [{"from": "the substrate's own line", "eV": {"r²SCAN": -0.16, "RPBE": -0.14, "PBEsol": -0.1}, "initial-state_part_in_r²SCAN_eV": -0.07, "final-state_part_in_r²SCAN_eV": -0.09}], "in_r²SCAN": {"bader_charge_without_and_with_the_hole_e": [-0.75, -1.25], "correction_for_the_hole's_images_already_included_eV": 0.0}}, {"line": "Ti 2p3/2", "atom": "Ti9", "which_is": "surface Ti bonded to 8 Si, and to N of the species", "atoms_like_it_with_itself": 2, "bond_lengths_ang": {"Si": "2.64 to 2.91", "species N": [2.13]}, "height_over_the_clean_face's_outermost_heavy_atom_ang": 0.1, "binding_energy_eV": {"r²SCAN": 454.1, "RPBE": 454.07, "PBEsol": 454.04}, "shifts": [{"from": "the substrate's own line", "eV": {"r²SCAN": 0.74, "RPBE": 0.68, "PBEsol": 0.68}, "initial-state_part_in_r²SCAN_eV": 1.07, "final-state_part_in_r²SCAN_eV": -0.33}], "in_r²SCAN": {"bader_charge_without_and_with_the_hole_e": [1.39, 0.98], "correction_for_the_hole's_images_already_included_eV": 0.0}}, {"line": "Si 2p3/2", "atom": "Si10", "which_is": "surface Si bonded to 4 Ti and Si, and to Ti of the species", "atoms_like_it_with_itself": 1, "bond_lengths_ang": {"Ti": [2.6, 2.8, 2.84, 2.99], "Si": [2.6], "species Ti": [2.52]}, "height_over_the_clean_face's_outermost_heavy_atom_ang": 0.1, "binding_energy_eV": {"r²SCAN": 99.01, "RPBE": 99.12, "PBEsol": 99.23}, "shifts": [{"from": "the substrate's own line", "eV": {"r²SCAN": 0.03, "RPBE": 0.04, "PBEsol": 0.07}, "initial-state_part_in_r²SCAN_eV": 0.13, "final-state_part_in_r²SCAN_eV": -0.1}], "in_r²SCAN": {"bader_charge_without_and_with_the_hole_e": [-0.72, -1.13], "correction_for_the_hole's_images_already_included_eV": 0.0}}], "agreement_of_the_functionals": {"shifts_whose_sign_they_agree_on": 10, "shifts_whose_sign_they_disagree_on": 0, "other_shifts_within_0.1_eV_of_zero_in_one_or_more": 1, "their_mean_span": "0.10 eV, or 10% of the shifts' mean size"}, "clean_face's_top_atoms'_binding_energies_in_r²SCAN_eV": ["Si bonded to 2 Si and 4 Ti, 0.1 Å deep: 99.04", "Ti bonded to 8 Si, 0.1 Å deep: 453.74", "Ti bonded to 10 Si, 2.2 Å deep: 453.35", "Ti bonded to 10 Si, 2.1 Å deep: 453.68", "Si bonded to 2 Si and 5 Ti, 2.2 Å deep: 99.11"], "structure": {"about": "In Å, with z along the outward normal. The atoms with lines are numbered, and the rest of the species and the slab's nearest atoms follow.", "cell_ang": [[12.547, 0.0, 0.0], [-1.763, 12.492, 0.0], [0.0, 0.0, 23.0]], "atoms": ["Ti1 0.00 0.00 0.00", "N2 -1.15 1.87 0.07", "C3 -2.71 -4.32 0.29", "N4 -0.33 -0.52 1.89", "C5 -0.35 0.49 2.93", "C6 2.43 0.29 0.69", "Ti7 -3.07 -3.10 -1.77", "Si8 0.98 1.14 -2.27", "Ti9 1.81 -1.35 -2.07", "Si10 -1.00 -0.96 -2.11", "C -4.35 -2.71 0.27", "C -4.11 -4.11 0.22", "C -2.09 -3.06 0.36", "C -3.10 -2.06 0.37", "H -5.31 -2.24 0.34", "H -4.86 -4.89 0.26", "H -2.21 -5.27 0.34", "H -1.03 -2.89 0.39", "H -2.94 -1.01 0.47", "C -0.44 3.05 0.55", "C -2.43 1.82 0.81", "H -0.99 3.97 0.34", "H 0.54 3.13 0.08", "H -0.28 3.02 1.64", "H -3.06 1.00 0.45", "H -2.99 2.75 0.65", "H -2.28 1.70 1.88", "C -0.33 -1.81 2.56", "H -0.30 1.49 2.53", "H 0.51 0.36 3.61", "H -1.25 0.42 3.56", "H 0.38 -1.80 3.40", "H -0.04 -2.63 1.91", "H -1.32 -2.04 2.98", "C 2.32 -2.08 0.76", "N 1.93 -0.89 0.01", "H 1.81 -2.97 0.38", "H 2.09 -1.97 1.82", "H 3.40 -2.25 0.67", "H 3.42 0.62 0.32", "H 1.79 1.18 0.49", "H 2.47 0.14 1.77", "Ti -1.73 1.74 -2.04", "Si 1.26 -0.10 -4.35", "Si 3.53 0.98 -2.36", "Ti 0.41 2.53 -4.36", "Ti -0.52 -2.15 -4.36", "Si -1.37 0.41 -4.29", "Si -1.92 -5.49 -2.30", "Si -5.50 -2.18 -2.34", "Si 2.21 -2.70 -4.35", "Si -4.52 -5.30 -2.37", "Si -0.07 4.07 -2.40", "Si 0.02 -3.50 -2.26", "Ti 2.62 3.38 -2.32", "Si -3.70 -0.21 -2.19", "Si 4.54 -2.08 -2.28", "Si 2.65 -4.06 -2.26", "Si -2.31 -4.20 -4.33", "Si -3.24 -1.65 -4.27", "Si -2.64 4.27 -2.28", "Si 3.09 2.05 -4.45", "Ti 3.99 -0.60 -4.33", "Ti -5.03 -3.73 -4.35", "Si -4.54 2.21 -2.29", "Ti 5.34 -4.55 -2.32"]}, "run_times": ["the ground state of a slab in VASP, in PBEsol and then RPBE and then r²SCAN (134 atoms): 4,756 s on 16 vCPUs (Intel Xeon).", "a core hole of a slab in VASP, in PBEsol and then RPBE and then r²SCAN, 10 runs (134 atoms): 2,990 to 5,281 s each on 16 vCPUs (AMD EPYC, Intel Xeon)."]}